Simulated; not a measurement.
{"material": "Ge/Si₀.₉₃₇₅Sn₀.₀₆₂₅ on Si(110)", "family": "junctions of silicon, germanium and tin", "design": {"substrate": "Si", "face": "110", "first": "Ge", "second": "Si0.9375Sn0.0625"}, "junction": "Ge/Si₀.₉₃₇₅Sn₀.₀₆₂₅ on Si(110)", "substrate": "Si", "face": "110", "method": "VASP. Each layer is strained to the substrate's lattice and relaxed in r²SCAN+rVV10. Its band edges are HSE06's, plus the shift that spin–orbit coupling gives the valence edge in r²SCAN. A superlattice of the two, relaxed in r²SCAN, lines them up. An alloy's conduction edge is the centre of its lowest unfolded valley. Its valence edge comes from the centre of its cell's three top levels, split again by the standard three-band formula, with its parents' calculated splitting under this strain and the cell's own strength of spin–orbit coupling.", "check_against_measurements": {"summary": "Against 19 measured junctions on (001), the barrier for holes missed by 0.10 eV on average, which passed narrowly. Most were measured by only one laboratory each, 17 have pure silicon as one side, and only three differ in tin, by up to 10%. The four barriers for electrons all join silicon to alloys with at most 35% germanium, so those in germanium-rich or tin alloys are unchecked, as are junctions of germanium with its tin alloys, the (110) face and the gaps.", "properties": {"barrier for holes": {"bar": "met", "least_change_taken_as_resolved": "0.2 eV"}, "barrier for electrons": {"bar": "missed, with only four measured junctions against the six needed, though those were 0.05 eV off on average", "least_change_taken_as_resolved": "0.2 eV"}}}, "limits": "The atoms are at rest and the interfaces abrupt. Each layer is taken as coherent and uniform, whether or not it could be grown so. This method's gaps are mostly too small, by up to about 0.3 eV in cubic III–V compounds, 0.5 in cubic II–VI ones and 0.9 in ZnO, so it can close a narrow gap that is really open. Against the centre of the top levels in cells of 256 atoms, in r²SCAN without spin–orbit coupling, an alloy's valence edge was mostly within 0.04 eV, but up to 0.12 too low in alloys of very unlike anions, whose highest, partly localised level lay up to 0.18 above it. The small cell also mixes the valleys, so the conduction edge can lie 0.3 eV above the cell's lowest level, and is then uncertain by about 0.1.", "definition": "A barrier is the step in energy that a carrier meets in passing from the first layer into the second, as the mean of the superlattice's two interfaces. For electrons it is the second layer's conduction edge less the first's, and for holes the first layer's valence edge less the second's.", "barriers_eV": {"HSE06": {"electrons": -0.211, "holes": 0.782}, "HSE06 with spin–orbit coupling": {"electrons": -0.211, "holes": 0.816}}, "alignment_as_calculated": "of type III (a broken gap), with electrons in the second layer and holes in the first, whose edges overlap by 0.04 eV (within the method's error of touching)", "first_layer": {"material": "Ge", "cell": "four atoms", "unstrained_a_by_Vegards_law_A": 5.65, "mean_strain_in_plane_percent": -3.86, "strain_along_growth_axis_percent": 2.18, "mean_tensile_stress_in_plane_GPa": -7.5, "mean_bond_lengths_A": {"Ge–Ge": 2.403}, "band_gap_eV": {"HSE06": 0.235, "HSE06 with spin–orbit coupling": 0.173}, "HSE06_valleys_above_conduction_edge_eV": {"X": [0.79, 0.79, -0.0], "Δ": [0.6, 0.6, 0.05], "L": [0.93, 0.93, 0.12, 0.12], "Γ": [0.78]}, "r2SCAN_splitting_of_top_two_valence_bands_eV": 0.193, "structure_before_relaxing": {"cell_A": [[3.841, 0.0, 0.0], [0.0, 5.432, 0.0], [0.0, 0.0, 4.091]], "symbols": ["Ge", "Ge", "Ge", "Ge"], "positions_A": [[0.0, 0.0, 1.023], [0.0, 1.358, 3.068], [1.92, 2.716, 3.068], [1.92, 4.074, 1.023]]}, "structure_after_relaxing": {"cell_A": [[3.841, 0.0, 0.0], [0.0, 5.432, 0.0], [0.0, 0.0, 4.082]], "symbols": ["Ge", "Ge", "Ge", "Ge"], "positions_A": [[0.0, 0.025, 1.021], [-0.0, 1.333, 3.062], [1.92, 2.741, 3.062], [1.92, 4.049, 1.021]]}}, "second_layer": {"material": "Si0.9375Sn0.0625", "cell": "one special quasirandom structure of 32 atoms", "unstrained_a_by_Vegards_law_A": 5.5, "mean_strain_in_plane_percent": -1.24, "strain_along_growth_axis_percent": 0.61, "mean_tensile_stress_in_plane_GPa": -2.6, "mean_bond_lengths_A": {"Si–Si": 2.348, "Si–Sn": 2.511}, "band_gap_eV": {"HSE06": 0.806, "HSE06 with spin–orbit coupling": 0.778}, "HSE06_valleys_above_conduction_edge_eV": {"Δ": [0.15, 0.16, 0.0], "X": [0.29, 0.25, 0.02], "L": [1.24, 1.25, 1.03, 1.02], "Γ": [2.06]}, "splitting_of_top_two_valence_bands_from_its_parents_under_this_strain_eV": 0.067, "small_cells_own_highest_level_above_the_valence_edge_eV": 0.018, "structure_before_relaxing": {"cell_A": [[7.682, 0.0, 0.0], [0.0, 10.864, 0.0], [0.0, 0.0, 7.836]], "symbols": ["Si", "Si", "Si", "Si", "Si", "Si", "Si", "Si", "Si", "Si", "Si", "Si", "Si", "Sn", "Si", "Si", "Si", "Si", "Si", "Si", "Si", "Si", "Si", "Si", "Si", "Si", "Si", "Si", "Si", "Si", "Si", "Sn"], "positions_A": [[0.0, 0.0, 0.98], [0.0, 1.358, 2.939], [1.92, 2.716, 2.939], [1.92, 4.074, 0.98], [0.0, 0.0, 4.898], [0.0, 1.358, 6.857], [1.92, 2.716, 6.857], [1.92, 4.074, 4.898], [0.0, 5.432, 0.98], [0.0, 6.79, 2.939], [1.92, 8.148, 2.939], [1.92, 9.506, 0.98], [0.0, 5.432, 4.898], [0.0, 6.79, 6.857], [1.92, 8.148, 6.857], [1.92, 9.506, 4.898], [3.841, 0.0, 0.98], [3.841, 1.358, 2.939], [5.762, 2.716, 2.939], [5.762, 4.074, 0.98], [3.841, 0.0, 4.898], [3.841, 1.358, 6.857], [5.762, 2.716, 6.857], [5.762, 4.074, 4.898], [3.841, 5.432, 0.98], [3.841, 6.79, 2.939], [5.762, 8.148, 2.939], [5.762, 9.506, 0.98], [3.841, 5.432, 4.898], [3.841, 6.79, 6.857], [5.762, 8.148, 6.857], [5.762, 9.506, 4.898]]}, "structure_after_relaxing": {"cell_A": [[7.682, 0.0, 0.0], [0.0, 10.864, 0.0], [0.0, 0.0, 7.826]], "symbols": ["Si", "Si", "Si", "Si", "Si", "Si", "Si", "Si", "Si", "Si", "Si", "Si", "Si", "Sn", "Si", "Si", "Si", "Si", "Si", "Si", "Si", "Si", "Si", "Si", "Si", "Si", "Si", "Si", "Si", "Si", "Si", "Sn"], "positions_A": [[0.004, 0.007, 0.979], [0.019, 1.378, 2.918], [1.941, 2.722, 2.917], [1.938, 4.035, 0.995], [0.114, 0.104, 4.892], [0.019, 1.379, 6.866], [1.92, 2.749, 6.864], [1.939, 4.044, 4.871], [0.016, 5.311, 1.092], [0.023, 6.752, 2.911], [1.927, 8.156, 2.93], [1.939, 9.529, 0.995], [-0.002, 5.343, 4.772], [0.021, 6.753, 6.862], [2.033, 8.261, 6.845], [1.943, 9.535, 4.87], [3.838, 0.034, 1.001], [3.825, 1.377, 2.92], [5.743, 2.696, 2.935], [5.739, 4.038, 0.996], [3.733, 0.133, 4.878], [3.824, 1.383, 6.868], [5.763, 2.723, 6.846], [5.741, 4.041, 4.871], [3.817, 5.412, 0.98], [3.822, 6.754, 2.915], [5.762, 8.05, 2.817], [5.742, 9.528, 1.006], [3.84, 5.441, 4.889], [3.812, 6.76, 6.868], [5.64, 8.155, 6.975], [5.748, 9.514, 4.872]]}}, "superlattice_before_relaxing": {"cell_A": [[7.682, 0.0, 0.0], [0.0, 10.864, 0.0], [0.0, 0.0, 31.98]], "symbols": ["Ge", "Ge", "Ge", "Ge", "Ge", "Ge", "Ge", "Ge", "Ge", "Ge", "Ge", "Ge", "Ge", "Ge", "Ge", "Ge", "Ge", "Ge", "Ge", "Ge", "Ge", "Ge", "Ge", "Ge", "Ge", "Ge", "Ge", "Ge", "Ge", "Ge", "Ge", "Ge", "Ge", "Ge", "Ge", "Ge", "Ge", "Ge", "Ge", "Ge", "Ge", "Ge", "Ge", "Ge", "Ge", "Ge", "Ge", "Ge", "Ge", "Ge", "Ge", "Ge", "Ge", "Ge", "Ge", "Ge", "Ge", "Ge", "Ge", "Ge", "Ge", "Ge", "Ge", "Ge", "Si", "Si", "Si", "Si", "Si", "Si", "Si", "Si", "Si", "Si", "Si", "Si", "Si", "Sn", "Si", "Si", "Si", "Si", "Si", "Si", "Si", "Si", "Si", "Si", "Si", "Si", "Si", "Si", "Si", "Si", "Si", "Sn", "Si", "Si", "Si", "Si", "Si", "Si", "Si", "Si", "Si", "Si", "Si", "Si", "Si", "Sn", "Si", "Si", "Si", "Si", "Si", "Si", "Si", "Si", "Si", "Si", "Si", "Si", "Si", "Si", "Si", "Si", "Si", "Sn"], "positions_A": [[0.0, 0.025, 1.021], [0.0, 1.333, 3.062], [1.92, 2.741, 3.062], [1.92, 4.049, 1.021], [0.0, 0.025, 5.103], [0.0, 1.333, 7.144], [1.92, 2.741, 7.144], [1.92, 4.049, 5.103], [0.0, 0.025, 9.185], [0.0, 1.333, 11.226], [1.92, 2.741, 11.226], [1.92, 4.049, 9.185], [0.0, 0.025, 13.267], [0.0, 1.333, 15.308], [1.92, 2.741, 15.308], [1.92, 4.049, 13.267], [0.0, 5.457, 1.021], [0.0, 6.765, 3.062], [1.92, 8.173, 3.062], [1.92, 9.481, 1.021], [0.0, 5.457, 5.103], [0.0, 6.765, 7.144], [1.92, 8.173, 7.144], [1.92, 9.481, 5.103], [0.0, 5.457, 9.185], [0.0, 6.765, 11.226], [1.92, 8.173, 11.226], [1.92, 9.481, 9.185], [0.0, 5.457, 13.267], [0.0, 6.765, 15.308], [1.92, 8.173, 15.308], [1.92, 9.481, 13.267], [3.841, 0.025, 1.021], [3.841, 1.333, 3.062], [5.762, 2.741, 3.062], [5.762, 4.049, 1.021], [3.841, 0.025, 5.103], [3.841, 1.333, 7.144], [5.762, 2.741, 7.144], [5.762, 4.049, 5.103], [3.841, 0.025, 9.185], [3.841, 1.333, 11.226], [5.762, 2.741, 11.226], [5.762, 4.049, 9.185], [3.841, 0.025, 13.267], [3.841, 1.333, 15.308], [5.762, 2.741, 15.308], [5.762, 4.049, 13.267], [3.841, 5.457, 1.021], [3.841, 6.765, 3.062], [5.762, 8.173, 3.062], [5.762, 9.481, 1.021], [3.841, 5.457, 5.103], [3.841, 6.765, 7.144], [5.762, 8.173, 7.144], [5.762, 9.481, 5.103], [3.841, 5.457, 9.185], [3.841, 6.765, 11.226], [5.762, 8.173, 11.226], [5.762, 9.481, 9.185], [3.841, 5.457, 13.267], [3.841, 6.765, 15.308], [5.762, 8.173, 15.308], [5.762, 9.481, 13.267], [0.004, 0.007, 17.308], [0.019, 1.378, 19.247], [1.941, 2.722, 19.245], [1.938, 4.035, 17.324], [0.114, 0.104, 21.221], [0.019, 1.379, 23.194], [1.92, 2.749, 23.192], [1.939, 4.044, 21.199], [0.016, 5.311, 17.421], [0.023, 6.752, 19.239], [1.927, 8.156, 19.258], [1.939, 9.529, 17.323], [7.68, 5.343, 21.1], [0.021, 6.753, 23.191], [2.033, 8.261, 23.174], [1.943, 9.535, 21.198], [3.838, 0.034, 17.329], [3.825, 1.377, 19.248], [5.743, 2.696, 19.263], [5.739, 4.038, 17.325], [3.733, 0.133, 21.207], [3.824, 1.383, 23.197], [5.763, 2.723, 23.175], [5.741, 4.041, 21.2], [3.817, 5.412, 17.309], [3.822, 6.754, 19.243], [5.762, 8.05, 19.146], [5.742, 9.528, 17.334], [3.84, 5.441, 21.217], [3.812, 6.76, 23.196], [5.64, 8.155, 23.303], [5.748, 9.514, 21.2], [0.004, 0.007, 25.134], [0.019, 1.378, 27.073], [1.941, 2.722, 27.071], [1.938, 4.035, 25.15], [0.114, 0.104, 29.047], [0.019, 1.379, 31.02], [1.92, 2.749, 31.018], [1.939, 4.044, 29.025], [0.016, 5.311, 25.247], [0.023, 6.752, 27.065], [1.927, 8.156, 27.084], [1.939, 9.529, 25.149], [7.68, 5.343, 28.926], [0.021, 6.753, 31.017], [2.033, 8.261, 31.0], [1.943, 9.535, 29.024], [3.838, 0.034, 25.155], [3.825, 1.377, 27.074], [5.743, 2.696, 27.089], [5.739, 4.038, 25.15], [3.733, 0.133, 29.033], [3.824, 1.383, 31.023], [5.763, 2.723, 31.001], [5.741, 4.041, 29.026], [3.817, 5.412, 25.135], [3.822, 6.754, 27.069], [5.762, 8.05, 26.972], [5.742, 9.528, 25.16], [3.84, 5.441, 29.043], [3.812, 6.76, 31.022], [5.64, 8.155, 31.129], [5.748, 9.514, 29.026]]}, "superlattice_after_relaxing": {"cell_A": [[7.682, 0.0, 0.0], [0.0, 10.864, 0.0], [0.0, 0.0, 31.98]], "symbols": ["Ge", "Ge", "Ge", "Ge", "Ge", "Ge", "Ge", "Ge", "Ge", "Ge", "Ge", "Ge", "Ge", "Ge", "Ge", "Ge", "Ge", "Ge", "Ge", "Ge", "Ge", "Ge", "Ge", "Ge", "Ge", "Ge", "Ge", "Ge", "Ge", "Ge", "Ge", "Ge", "Ge", "Ge", "Ge", "Ge", "Ge", "Ge", "Ge", "Ge", "Ge", "Ge", "Ge", "Ge", "Ge", "Ge", "Ge", "Ge", "Ge", "Ge", "Ge", "Ge", "Ge", "Ge", "Ge", "Ge", "Ge", "Ge", "Ge", "Ge", "Ge", "Ge", "Ge", "Ge", "Si", "Si", "Si", "Si", "Si", "Si", "Si", "Si", "Si", "Si", "Si", "Si", "Si", "Sn", "Si", "Si", "Si", "Si", "Si", "Si", "Si", "Si", "Si", "Si", "Si", "Si", "Si", "Si", "Si", "Si", "Si", "Sn", "Si", "Si", "Si", "Si", "Si", "Si", "Si", "Si", "Si", "Si", "Si", "Si", "Si", "Sn", "Si", "Si", "Si", "Si", "Si", "Si", "Si", "Si", "Si", "Si", "Si", "Si", "Si", "Si", "Si", "Si", "Si", "Sn"], "positions_A": [[0.0, 0.048, 0.95], [-0.008, 1.314, 3.039], [1.928, 2.707, 3.093], [1.94, 3.991, 1.045], [-0.004, 0.019, 5.1], [-0.0, 1.327, 7.15], [1.92, 2.738, 7.158], [1.915, 4.047, 5.114], [-0.0, 0.024, 9.204], [0.001, 1.327, 11.256], [1.922, 2.737, 11.253], [1.922, 4.037, 9.207], [-0.002, 0.023, 13.306], [-0.004, 1.302, 15.376], [1.923, 2.722, 15.349], [1.922, 4.032, 13.302], [0.006, 5.356, 1.161], [-0.005, 6.769, 3.11], [1.922, 8.181, 3.033], [1.944, 9.508, 0.981], [-0.0, 5.466, 5.147], [0.001, 6.756, 7.19], [1.918, 8.168, 7.159], [1.914, 9.465, 5.102], [0.001, 5.444, 9.22], [0.002, 6.754, 11.254], [1.921, 8.17, 11.257], [1.921, 9.476, 9.207], [0.001, 5.449, 13.293], [-0.004, 6.755, 15.33], [1.919, 8.18, 15.368], [1.921, 9.473, 13.309], [3.835, 0.105, 0.999], [3.845, 1.311, 3.1], [5.749, 2.73, 3.059], [5.732, 4.002, 0.986], [3.842, -0.001, 5.131], [3.839, 1.326, 7.162], [5.76, 2.739, 7.152], [5.764, 4.048, 5.102], [3.841, 0.024, 9.211], [3.84, 1.326, 11.257], [5.76, 2.737, 11.259], [5.76, 4.038, 9.207], [3.844, 0.022, 13.3], [3.848, 1.299, 15.366], [5.761, 2.743, 15.377], [5.761, 4.034, 13.313], [3.821, 5.46, 0.989], [3.843, 6.762, 3.045], [5.756, 8.19, 3.085], [5.732, 9.514, 1.053], [3.839, 5.457, 5.099], [3.838, 6.754, 7.156], [5.762, 8.161, 7.176], [5.765, 9.464, 5.139], [3.839, 5.45, 9.205], [3.839, 6.753, 11.255], [5.761, 8.163, 11.241], [5.76, 9.477, 9.207], [3.841, 5.454, 13.31], [3.847, 6.756, 15.365], [5.764, 8.192, 15.322], [5.761, 9.472, 13.273], [0.002, -0.019, 17.372], [0.025, 1.393, 19.261], [1.932, 2.749, 19.213], [1.919, 4.083, 17.297], [0.118, 0.11, 21.22], [0.019, 1.385, 23.186], [1.92, 2.753, 23.177], [1.944, 4.044, 21.183], [0.012, 5.411, 17.287], [0.029, 6.753, 19.194], [1.926, 8.148, 19.281], [1.918, 9.504, 17.358], [7.681, 5.332, 21.052], [0.021, 6.762, 23.141], [2.037, 8.268, 23.159], [1.951, 9.549, 21.195], [3.842, -0.037, 17.347], [3.822, 1.394, 19.207], [5.754, 2.706, 19.257], [5.766, 4.087, 17.353], [3.732, 0.16, 21.177], [3.826, 1.392, 23.177], [5.765, 2.728, 23.164], [5.74, 4.04, 21.193], [3.832, 5.404, 17.333], [3.819, 6.753, 19.251], [5.763, 8.032, 19.119], [5.767, 9.501, 17.307], [3.843, 5.44, 21.215], [3.815, 6.768, 23.182], [5.64, 8.169, 23.27], [5.744, 9.531, 21.159], [0.004, 0.011, 25.115], [0.018, 1.384, 27.045], [1.939, 2.727, 27.047], [1.937, 4.047, 25.129], [0.116, 0.105, 29.01], [0.022, 1.41, 30.953], [1.916, 2.767, 30.978], [1.937, 4.06, 28.993], [0.016, 5.329, 25.213], [0.021, 6.765, 27.041], [1.927, 8.162, 27.057], [1.939, 9.534, 25.129], [7.68, 5.352, 28.903], [0.027, 6.755, 31.007], [2.034, 8.251, 30.943], [1.944, 9.543, 28.988], [3.838, 0.038, 25.129], [3.827, 1.385, 27.044], [5.745, 2.703, 27.058], [5.742, 4.05, 25.128], [3.732, 0.137, 29.0], [3.818, 1.42, 30.964], [5.763, 2.722, 30.933], [5.742, 4.056, 28.983], [3.819, 5.421, 25.116], [3.824, 6.767, 27.043], [5.762, 8.065, 26.962], [5.744, 9.533, 25.139], [3.841, 5.445, 29.004], [3.807, 6.768, 30.969], [5.638, 8.132, 31.13], [5.748, 9.52, 29.035]]}, "run_times": ["r²SCAN+rVV10 relaxation of a strained layer in VASP, 2 runs (4 to 32 atoms): 193 to 843 s each on 16 vCPUs (AMD EPYC, Intel Xeon).", "r²SCAN and HSE06 levels of a strained layer in VASP, 2 runs (4 to 32 atoms): 399 to 400 s each on 16 vCPUs (AMD EPYC).", "r²SCAN levels of a strained layer, without and with spin–orbit coupling, in VASP, 2 runs (4 to 32 atoms): 54 to 296 s each on 16 vCPUs (Intel Xeon).", "r²SCAN relaxation of the superlattice in VASP (128 atoms): 2,295 s on 60 vCPUs (AMD EPYC)."]}